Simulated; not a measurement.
{"step": "Ru(C2H5)(CO)2* → Ru(C2H5)(CO)* + CO*", "face": "Ru(0001)", "about": "Part of a network of reactions for the thermal atomic layer deposition of Ru on itself. The slab was cut from the crystal at rev-vdW-DF2's lattice (a = 2.711, c = 4.276 Å), and is 6.4 Å thick, with its lowest 50% of atoms held. In rev-vdW-DF2's tests of this slab with Cl, CO and an adatom, a finer k-mesh than the energies' moved an energy of adsorption by up to 0.01 eV (0.5%), a wider cell (where the site was the same) by 0.01 eV (0.6%), and more held layers by 0.07 eV (3.3%), where the percentages are of those energies' mean size.", "method": "Plane-wave PAW DFT in our DFT code. rev-vdW-DF2 made the structures and vibrations, from starts that learned potentials proposed, and r²SCAN+rVV10, optB88-vdW and RPBE are single points on those structures. optB88-vdW is close kin to rev-vdW-DF2, so their agreement shows little, and RPBE has no dispersion, so it binds large fragments too weakly. A star marks what is adsorbed. Each fragment is alone in its cell on a clean face, where a film that grows is crowded and rough. Energies are electronic, with no zero-point energy unless they say so. The slab is Ru64, with its lowest 32 atoms held, in a cell of 1.02 nm² by 25 Å, with a dipole correction. Its k-mesh is 2×2 shifted for structures and 3×3 shifted for energies, which are extrapolated from a Gaussian smearing of 0.2 eV. Each energy had a search for lower electronic states. rev-vdW-DF2's also tested for a magnet, and the other methods have spin only where it found one. Wavenumbers are with the slab held still, so by the reduced mass the stretch of a bond to one of its atoms is too low, by up to about half where that atom is much the lighter. Reactants and products are each at their lowest found, and apart, from runs that aren't among those timed here. Atoms count as bonded within 1.22 times the sum of their covalent radii plus 0.1 Å, and hollows of different stacking aren't told apart.", "search": "The learned potential PET-MAD began 18 scans and 40 guesses with the bonds half made, and refined the lowest, which it also tried at 24 other places. Another learned potential climbed from 32 copies of the lowest tops. DFT tried 4 of the lowest paths, and a lower one may exist. Moves between sites and conformers are taken to be faster than the step. One calculator jumped between all these structures, which is the likely cause of any warning on its trajectory's energy.", "known_errors": ["Against 15 barriers of small molecules on Ru, Rh, Ir and NiAl, derived from measurements (three are those of functionals that match molecular beams, one of them RPBE), the mean absolute error was 0.41 eV (46% of the mean size) in rev-vdW-DF2, 0.50 (55%) in r²SCAN+rVV10, 0.35 (39%) in optB88-vdW and 0.16 (18%) in RPBE. On average rev-vdW-DF2 put the 7 from the gas 0.56 eV (77%) too low, the 5 splittings on the surface 0.29 eV (31%) too low and the 3 recombinations 0.28 eV (22%) too high. In rev-vdW-DF2, 29 differences between them of over 0.2 eV (0.87 on average) were 58% off, and 86% had the right sign. So rev-vdW-DF2 missed our pass mark (0.2 eV and 25%, with differences under 50% off and 85% right in sign). RPBE met it. Trends between faces are barely tested. No measured case had a halogen, a precursor or a large ligand, or was on Mo or a silicide.", "In all 26 whole reactions that were checked against tabulated enthalpies (of metal halides, carbonyls and RuO₄), all four methods put the way from the gaseous precursor to the film too far uphill, by a mean 1.6 to 1.9 eV a molecule (47% to 57% of the mean size). Their spread doesn't show this error, and how it's shared among the steps is unknown.", "A random 162 steps were searched again on PET-MAD alone, about three times as hard and from another seed. In rev-vdW-DF2 its top was over 0.1 eV lower (about 14% of a typical barrier) in 24, and that much higher in 11. Only 10 of the lower ones were converged saddles that lead to the products, and those were at most 0.5 eV lower.", "As a test of the program alone, VASP made r²SCAN+rVV10 single points on the same structures for 1099 steps of smaller fragments without spin. Its barriers differed from our DFT code's by a mean 0.004 eV (0.6% of their mean size), and by at most 0.03."], "outcome": "The top is a saddle that was converged on DFT's forces, with a negative curvature along its mode. DFT relaxations from its two sides gave the structures before and after it. Those could stop at 0.05 eV/Å, so either may be a shelf and no true minimum.", "top_above_the_reactants_eV": {"rev-vdW-DF2": 0.18, "r²SCAN+rVV10": 0.13, "optB88-vdW": 0.22, "RPBE": 0.31, "range": "0.18 eV, 86% of their mean size (0.09 eV without RPBE)"}, "reaction_energy_eV": {"rev-vdW-DF2": -0.03, "r²SCAN+rVV10": -0.09, "optB88-vdW": 0.0, "RPBE": -0.05, "range": "0.09 eV, of values near zero (0.09 eV without RPBE)", "signs": "too near zero to tell"}, "rates": {"about": "By transition-state theory, at kT/h over the highest in free energy of the top and the two sides, with no tunnelling, diffusion or count of equivalent paths. Where two fragments meet, a constant is per site, and is to be multiplied by both coverages. The adsorbate's atoms vibrate harmonically on a rigid slab, with imaginary modes and those under 50 cm⁻¹ raised to that, which understates the entropy of what is loosely bound.", "°C": [200, 300, 400], "forward": {"rev-vdW-DF2_zero_point_change_to_the_top_eV": -0.03, "rev-vdW-DF2_prefactor_over_the_top_at_300_°C_per_s": "2.3e+12", "log10_rate_constant_per_s": {"rev-vdW-DF2": [10.8, 11.1, 11.3], "r²SCAN+rVV10": [11.3, 11.5, 11.6], "optB88-vdW": [10.3, 10.7, 11.0], "RPBE": [9.4, 9.9, 10.3], "range": [1.9, 1.6, 1.3], "range_without_RPBE": [1.0, 0.8, 0.6]}}, "backward": {"rev-vdW-DF2_zero_point_change_to_the_top_eV": -0.01, "rev-vdW-DF2_prefactor_over_the_top_at_300_°C_per_s": "6.0e+11", "log10_rate_constant_per_s": {"rev-vdW-DF2": [9.7, 10.0, 10.3], "r²SCAN+rVV10": [9.6, 10.0, 10.3], "optB88-vdW": [9.6, 10.0, 10.2], "RPBE": [8.1, 8.7, 9.2], "range": [1.6, 1.3, 1.1], "range_without_RPBE": [0.1, 0.0, 0.1]}}}, "in_rev-vdW-DF2": {"apart": {"Ru(C2H5)(CO)2*": "Ru to 3 Ru; C to 1 Ru (×2)", "Ru(C2H5)(CO)*": "Ru to 4 Ru; C to 3 Ru; O to 1 Ru", "CO*": "C to 1 Ru"}, "along_the_path": {"before": {"eV_against_the_top_on_the_structures_mesh": -0.16, "parting_Ru1–C9_Å": 2.04, "bonded": "Ru to 3 Ru; C to 1 Ru (×2)"}, "top": {"eV_against_the_top_on_the_structures_mesh": 0.0, "parting_Ru1–C9_Å": 2.48, "bonded": "Ru to 3 Ru; C to 1 Ru; C to 3 Ru; O to 1 Ru"}, "after": {"eV_against_the_top_on_the_structures_mesh": -0.09, "parting_Ru1–C9_Å": 3.26, "bonded": "Ru to 4 Ru; C to 1 Ru; C to 3 Ru; O to 1 Ru"}}, "at_the_top": {"bonds_to_the_slab_Å": {"Ru1–Ru(s)": [2.4, 2.66, 2.91], "C9–Ru(s)": [1.9], "C11–Ru(s)": [2.03, 2.49, 2.53], "O12–Ru(s)": [2.35]}, "own_bonds_Å": {"Ru1–C2": 2.09, "Ru1–C5": 2.32, "C2–C5": 1.47, "Ru1–H6": 1.81, "C5–H6": 1.22, "Ru1–C9": 2.48, "C9–O10": 1.18, "Ru1–C11": 2.0, "C11–O12": 1.23}, "bader_charge_e": -0.55, "bader_charges_e": {"Ru1": 0.45, "C2": -0.17, "C5": -0.05, "C9": 0.76, "O10": -1.12, "C11": 0.48, "O12": -1.09}, "work_function_eV": {"clean": 5.3, "with_it": 4.68}, "d_band_centre_of_the_bonded_atoms_when_clean_eV": -1.46, "largest_move_of_a_slab_atom_Å": 0.23, "wavenumbers_cm-1": "56i 46 68 71 99 113 125 148 174 216 288 316 343 395 402 409 437 485 501 656 829 868 1033 1070 1098 1266 1399 1422 1502 1615 1840 1941 2978 3004 3050 3086", "structure_Å": "Ru1 0.00 0.00 2.08; C2 -1.19 0.67 3.66; H3 -0.59 1.21 4.40; H4 -2.07 1.23 3.31; C5 -1.33 -0.78 3.81; H6 -0.68 -1.41 3.00; H7 -2.32 -1.19 3.58; H8 -0.90 -1.21 4.73; C9 0.64 2.39 2.08; O10 1.00 2.80 3.12; C11 1.56 -1.20 1.72; O12 2.34 -1.99 2.26; Ru(s) -1.19 -0.14 0.00; Ru(s) 1.66 -0.11 0.01; Ru(s) 0.25 2.23 0.23; Ru(s) 0.20 -2.43 0.04; Ru(s) 2.97 -2.47 0.05"}}, "run_times": ["a search for a fragment's poses with the learned potential PET-MAD (76 atoms): 333 s on 16 vCPUs (AMD EPYC).", "a search for a step's saddles with the learned potential PET-MAD, 2 runs (76 atoms): 670 to 685 s each on 16 vCPUs (AMD EPYC).", "rev-vdW-DF2 search for a saddle and its ends in our DFT code, with the learned potential PET-MAD choosing the steps, 2 runs (76 atoms): 440 to 996 s each on 16 vCPUs (AMD EPYC).", "rev-vdW-DF2 relaxation of a slab in our DFT code (64 atoms): 29 s on 16 vCPUs (AMD EPYC).", "rev-vdW-DF2 single point on a slab in our DFT code, with a search for lower electronic states, 3 runs (64 to 76 atoms): 18 to 319 s each on 16 vCPUs (AMD EPYC).", "r²SCAN+rVV10 single point on a slab in our DFT code, with a search for lower electronic states, 2 runs (64 to 76 atoms): 115 to 148 s each on 16 vCPUs (AMD EPYC).", "optB88-vdW single point on a slab in our DFT code, with a search for lower electronic states, 2 runs (64 to 76 atoms): 35 to 47 s each on 16 vCPUs (AMD EPYC).", "RPBE single point on a slab in our DFT code, with a search for lower electronic states, 2 runs (64 to 76 atoms): 31 to 47 s each on 16 vCPUs (AMD EPYC).", "searches for saddles and their ends with a learned potential, and not DFT (76 atoms): 21 s on one shared H100.", "rev-vdW-DF2 force constants of an adsorbate by finite differences in our DFT code, 2 runs (76 atoms): 484 to 605 s each on 16 vCPUs (AMD EPYC)."]}